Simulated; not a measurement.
{"formula": "C12H4F6", "space_group": "C2/c", "property": "electric field gradients and quadrupole couplings", "method": {"name": "r²SCAN+rVV10", "program": "dft", "known_error": "In our tests on 74 crystals, 83 quadrupole couplings of various elements lay typically 10% from the measured ones, and within 25% four times in five, though small ones can be far off."}, "notes": ["The gradients are for atoms at rest. Vzz is the tensor's principal value of largest size. A coupling is the size of eQVzz/h, for the isotope's tabulated quadrupole moment Q (Stone, IAEA, INDC(NDS)-0833, 2021). A site's number counts its element's sites in the structure's order.", "Our tests had no ²H. Where water or a CH₃, NH₃ or NH₄ group turns, a measured coupling is an average, and can be far smaller.", "The remaining notes are on the crystal's structure and ground state.", "In a crystal of molecules, the gap in r²SCAN+rVV10 was typically 35 to 45% narrower than by G₀W₀ in our tests."], "caution": "Some of these results are doubtful; see the notes after them.", "structure": {"cell": {"a": 12.866, "b": 6.195, "c": 11.979, "beta": 110.64}, "sites": [["C", "8f", 0.0364, 0.0307, 0.2145], ["C", "8f", 0.0368, 0.197, 0.1362], ["C", "8f", 0.1014, 0.1977, 0.0654], ["C", "8f", 0.1082, 0.1405, 0.7184], ["C", "8f", 0.1678, 0.0187, 0.0729], ["C", "8f", 0.1744, 0.1524, 0.6494], ["H", "8f", 0.097, 0.328, 0.0039], ["H", "8f", 0.2281, 0.2893, 0.6545], ["F", "8f", 0.0332, 0.3623, 0.3744], ["F", "8f", 0.1131, 0.3032, 0.7934], ["F", "8f", 0.2276, 0.0086, 0.0011]], "relaxed_in": "r²SCAN+rVV10", "starting_structure": "a measured one from the Crystallography Open Database"}, "values": {"sites": {"C1": {"Vzz_1e21_V_per_m2": -0.71, "asymmetry": 0.31}, "C2": {"Vzz_1e21_V_per_m2": -4.11, "asymmetry": 0.8}, "C3": {"Vzz_1e21_V_per_m2": 1.33, "asymmetry": 0.33}, "C4": {"Vzz_1e21_V_per_m2": -4.08, "asymmetry": 0.79}, "C5": {"Vzz_1e21_V_per_m2": -4.31, "asymmetry": 0.74}, "C6": {"Vzz_1e21_V_per_m2": 1.25, "asymmetry": 0.18}, "H1": {"Vzz_1e21_V_per_m2": 2.88, "asymmetry": 0.08, "Vzz_axis": "towards a neighbouring C", "isotope": "2H", "quadrupole_coupling_size_MHz": 0.199, "highest_NQR_line_MHz": 0.153}, "H2": {"Vzz_1e21_V_per_m2": 2.9, "asymmetry": 0.08, "Vzz_axis": "towards a neighbouring C", "isotope": "2H", "quadrupole_coupling_size_MHz": 0.2, "highest_NQR_line_MHz": 0.154}, "F1": {"Vzz_1e21_V_per_m2": 27.6, "asymmetry": 0.18}, "F2": {"Vzz_1e21_V_per_m2": 27.7, "asymmetry": 0.18}, "F3": {"Vzz_1e21_V_per_m2": 27.7, "asymmetry": 0.21}}}, "ground_state": {"method": "r²SCAN+rVV10", "program": "dft", "energy_above_hull_meV_per_atom": 293, "magnetic_order": "none"}, "notes_on_the_results": {"notes": ["Where the asymmetry is near 1, Vzz's sign and axis say little.", "The remaining notes are on the crystal's structure and ground state.", "Its volume ends 5% smaller than in the measured structure from which it began. The calculation leaves out thermal and zero-point expansion."]}, "run_times": {"this_property": ["r²SCAN+rVV10 single point with electric field gradients (44 atoms, 100 k-points): 17 s on 16 vCPUs (Intel Xeon)."]}}